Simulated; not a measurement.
{"material": "amorphous SiO₂/largely crystalline HfO₂ with an oxide layer of 50% Bi and 50% Zr", "family": "dipole layers between amorphous silica and largely crystalline hafnia", "design": {"dopant": "Bi", "codopant": "Zr", "share": 50}, "added_cations_1e14_per_cm2": {"Bi": 3.63, "Zr": 3.63}, "method": "Learned potentials made this structure. NEP89 quenched the two films, and PET-MAD relaxed them, and then, with every mass set to 25 u, melted the middle of the stack at 5000 K, held it at 3200 K for 4.5 ps, cooled it to 1400 K in 9 ps and then to 100 K, and relaxed it. r²SCAN at 500 eV (PAW, Γ point, dipole correction) then relaxed it for up to 12 steps, towards 0.12 eV/Å. Atoms tagged 0 stayed where the potentials put them, and those tagged 2 moved as one body. The undoped stacks' and crystalline oxides' values were calculated beforehand in the DFT code, with the same PAW files. A threshold shift is the vacuum step of a blank, which is the same stack with a layer of HfO₂, less this stack's.", "check_against_measurements": "This method missed its check: for six elements, differences between mean shifts were 0.32 V off, where 0.25 was allowed and predicting no change gives 0.44. That supports a large change's direction, and not its size. The other quantities are unchecked. No measured shift was compared for Bi. No measured shift was compared for Zr.", "limits": "There is no silicon channel, gate metal or fixed charge, and the layer was put at the interface by hand. The potentials have no explicit long-range electrostatics. PET-MAD's energies favour large dipoles more than r²SCAN's do, so it probably exaggerates differences between layers. The slab's free faces can set its gap. The melt's height is fixed by an assumed volume for each oxide, which the added thickness mostly repeats.", "note": "This is one small glass. Its step scatters from glass to glass by 0.6 to 1.2 V, depending on the layer, so only the mean of many is a prediction. A state's shares are as the DFT code divides it among the atoms, and another division would give other shares.", "zero_of_the_shifts": "The blank only adds HfO₂ to HfO₂, which should shift nothing, yet its vacuum step lies 0.26 ± 0.05 V from that of the stack with no layer, for an unknown cause. So the zero of these shifts is unsure by about that much, and those from the blank were mostly more negative than the measured ones.", "threshold_shift_of_all_cells_V": {"mean": -0.333, "standard_error": 0.068, "cells": 127, "mean_from_the_stack_with_no_layer": -0.069}, "r2SCAN": {"vacuum_step_hafnia_less_silica_eV": -1.585, "slab_gap_eV": 3.668, "highest_filled_state_shares": {"Si": 0.01, "O": 0.93, "Hf": 0.01, "Zr": 0.01, "Bi": 0.03}, "lowest_empty_state_shares": {"Si": 0.01, "O": 0.45, "Hf": 0.05, "Zr": 0.03, "Bi": 0.46}, "threshold_shift_V": 0.337, "largest_force_left_eV_per_angstrom": 0.109, "dopants": {"Bi": {"effective_coordination_number": 3.21, "oxygen_bond_angstrom": 2.137, "share_of_its_oxygens_on_Si": 0.25, "share_of_its_oxygens_on_Hf": 0.67}, "Zr": {"effective_coordination_number": 5.23, "oxygen_bond_angstrom": 2.048, "share_of_its_oxygens_on_Si": 0.22, "share_of_its_oxygens_on_Hf": 0.61}}, "Si_O_Si_bridges": 45, "oxygens_on_one_Si": 6, "O_O_bonds": 0}, "structure_from_the_learned_potentials": {"cell_angstrom": [10.5, 10.5, 30.0], "elements": "Si O O O O O O Si O Si O O Si O Si Si O O O O O O O Si O Si Si Si O Si O O Si O Si O O O Si Si O O O O O O Si Si O O O O O O Si Si O O O O O Si Si O O O O Si O Si O Si Hf O O Hf O O Hf Hf Hf O O Hf O O Hf O O O O O O Hf Hf O O Hf O O O O O O O O Hf O O Hf O O Hf Hf O O Hf O O O O O O Hf O Hf O O O Hf O O O Hf Hf Hf Hf O O O O O Hf Hf Zr O O O Zr Bi O Bi O O O O O Zr O Bi Bi O O Zr O O", "tags": "1110101010101110100110010101011000111110100101100001110011010011010000012111122211122211212122121112111211122212212212112221211112122121212122221111111111111111111111", "positions_angstrom": [[8.236, 3.227, 11.803], [2.374, 0.172, 11.088], [0.709, 5.79, 13.76], [4.388, 4.452, 6.379], [3.066, 8.46, 11.973], [7.135, 4.186, 6.312], [1.807, 2.418, 12.106], [8.097, 5.47, 6.688], [8.502, 4.267, 12.971], [2.338, 1.19, 6.124], [6.241, 1.225, 10.14], [5.652, 2.505, 7.757], [5.652, 7.322, 9.949], [7.032, 6.471, 10.194], [10.255, 5.836, 15.085], [0.326, 8.301, 8.749], [5.944, 8.712, 10.727], [5.387, 7.601, 8.357], [7.51, 8.94, 7.29], [6.316, 10.432, 12.587], [1.955, 6.22, 11.496], [2.685, 3.723, 8.092], [7.8, 0.941, 7.881], [0.485, 2.833, 11.196], [9.202, 10.196, 5.735], [5.965, 1.269, 11.746], [0.176, 9.542, 6.066], [0.546, 5.783, 12.134], [9.549, 5.746, 5.987], [3.027, 1.587, 11.394], [9.801, 6.746, 11.797], [5.148, 8.707, 6.095], [6.307, 1.23, 8.528], [0.181, 9.492, 7.68], [1.881, 9.167, 11.144], [2.322, 3.87, 16.912], [9.554, 8.315, 9.73], [4.423, 6.578, 10.711], [7.368, 5.098, 9.415], [5.132, 10.328, 6.351], [10.187, 4.29, 15.622], [1.743, 5.409, 6.151], [5.978, 4.854, 8.593], [0.253, 4.397, 11.41], [0.517, 6.892, 7.958], [3.438, 2.138, 9.923], [3.383, 6.866, 11.932], [0.481, 6.482, 6.384], [0.49, 7.967, 5.599], [2.345, 2.781, 5.666], [3.814, 0.568, 5.806], [6.327, 7.845, 13.275], [1.662, 8.573, 9.648], [9.52, 2.219, 11.543], [2.765, 4.144, 6.521], [6.256, 7.944, 7.026], [7.816, 3.909, 10.386], [3.8, 6.382, 13.394], [8.501, 5.274, 8.263], [4.423, 1.608, 12.195], [6.557, 0.323, 5.689], [7.849, 10.387, 6.619], [6.703, 8.913, 12.15], [0.433, 9.088, 11.882], [1.267, 0.123, 5.494], [0.877, 2.484, 9.667], [5.297, 0.058, 7.977], [2.272, 2.344, 8.837], [1.971, 1.234, 7.707], [5.749, 4.013, 7.203], [7.004, 6.656, 6.408], [9.617, 8.282, 11.352], [10.041, 2.185, 24.071], [4.698, 3.827, 20.274], [1.953, 0.374, 20.816], [0.504, 5.701, 20.381], [1.822, 9.219, 18.792], [3.643, 3.934, 24.497], [2.201, 7.433, 22.976], [4.792, 5.682, 24.064], [3.181, 0.31, 18.978], [6.932, 2.402, 12.331], [2.728, 7.743, 16.921], [10.04, 5.684, 24.079], [6.041, 5.683, 22.479], [6.083, 0.432, 24.445], [0.764, 2.274, 20.346], [7.225, 3.927, 20.884], [8.892, 7.436, 24.506], [7.506, 6.987, 17.104], [8.895, 0.441, 24.505], [1.934, 7.527, 20.778], [8.893, 3.933, 24.501], [4.79, 9.18, 24.069], [0.503, 9.11, 20.389], [0.791, 9.178, 22.494], [7.179, 0.374, 20.876], [3.154, 4.1, 18.822], [1.976, 3.991, 20.796], [0.834, 3.936, 24.444], [7.905, 4.073, 17.08], [4.613, 7.38, 20.613], [7.446, 2.097, 18.992], [3.319, 9.181, 22.682], [7.138, 7.42, 20.737], [8.676, 6.083, 14.75], [6.14, 5.178, 17.125], [8.57, 2.186, 22.682], [0.835, 0.435, 24.444], [7.456, 7.435, 22.972], [4.408, 9.124, 18.859], [3.643, 7.433, 24.496], [10.042, 9.184, 24.081], [5.687, 5.66, 20.444], [8.57, 9.187, 22.695], [3.315, 5.683, 22.68], [8.434, 0.315, 19.0], [0.798, 2.184, 22.488], [9.951, 3.889, 20.652], [9.995, 0.471, 20.221], [0.789, 5.688, 22.492], [3.322, 2.182, 22.687], [6.084, 3.94, 24.444], [6.028, 2.228, 20.437], [3.644, 0.431, 24.5], [5.82, 9.166, 20.343], [10.264, 2.748, 18.466], [4.88, 3.495, 17.585], [2.33, 2.209, 19.037], [7.458, 0.436, 22.977], [6.19, 4.362, 15.224], [8.568, 5.686, 22.691], [6.083, 7.429, 24.44], [8.356, 7.33, 18.962], [7.454, 3.936, 22.972], [3.21, 7.459, 19.05], [4.79, 2.183, 24.076], [5.291, 6.724, 15.924], [6.044, 2.189, 22.494], [3.28, 0.799, 17.052], [0.834, 7.435, 24.454], [6.044, 9.179, 22.487], [2.205, 3.932, 22.971], [2.207, 0.432, 22.973], [8.09, 3.885, 14.921], [8.069, 9.087, 15.079], [8.31, 8.952, 11.945], [4.752, 0.701, 20.169], [7.141, 7.397, 15.081], [4.386, 2.21, 15.937], [4.495, 5.85, 18.542], [0.697, 2.628, 16.565], [9.857, 7.454, 20.645], [0.32, 6.894, 16.118], [7.238, 9.202, 18.889], [7.046, 5.494, 19.008], [9.831, 8.768, 18.493], [7.85, 0.485, 15.58], [1.943, 5.758, 18.931], [3.314, 6.177, 15.451], [0.822, 8.818, 16.797], [9.026, 0.531, 17.139], [9.627, 5.708, 18.831], [8.556, 3.946, 19.074], [6.076, 1.03, 16.11], [8.698, 2.009, 14.723]]}, "structure_after_r2SCAN": {"cell_angstrom": [10.5, 10.5, 30.0], "elements": "Si O O O O O O Si O Si O O Si O Si Si O O O O O O O Si O Si Si Si O Si O O Si O Si O O O Si Si O O O O O O Si Si O O O O O O Si Si O O O O O Si Si O O O O Si O Si O Si Hf O O Hf O O Hf Hf Hf O O Hf O O Hf O O O O O O Hf Hf O O Hf O O O O O O O O Hf O O Hf O O Hf Hf O O Hf O O O O O O Hf O Hf O O O Hf O O O Hf Hf Hf Hf O O O O O Hf Hf Zr O O O Zr Bi O Bi O O O O O Zr O Bi Bi O O Zr O O", "tags": "1110101010101110100110010101011000111110100101100001110011010011010000012111122211122211212122121112111211122212212212112221211112122121212122221111111111111111111111", "positions_angstrom": [[8.251, 3.217, 11.791], [2.394, 0.189, 11.06], [0.822, 5.718, 13.751], [4.388, 4.452, 6.379], [3.074, 8.472, 11.966], [7.135, 4.186, 6.312], [1.829, 2.444, 12.076], [8.097, 5.47, 6.688], [8.544, 4.243, 12.965], [2.338, 1.19, 6.124], [6.244, 1.21, 10.14], [5.652, 2.505, 7.757], [5.683, 7.331, 9.946], [7.047, 6.46, 10.196], [10.417, 5.718, 15.107], [0.326, 8.301, 8.749], [5.995, 8.705, 10.745], [5.387, 7.601, 8.357], [7.51, 8.94, 7.29], [6.349, 10.436, 12.588], [2.014, 6.202, 11.499], [2.685, 3.723, 8.092], [7.8, 0.941, 7.881], [0.494, 2.847, 11.18], [9.202, 10.196, 5.735], [5.978, 1.265, 11.744], [0.176, 9.542, 6.066], [0.606, 5.772, 12.136], [9.549, 5.746, 5.987], [3.047, 1.6, 11.376], [9.878, 6.778, 11.862], [5.148, 8.707, 6.095], [6.307, 1.23, 8.528], [0.181, 9.492, 7.68], [1.903, 9.185, 11.124], [2.559, 3.736, 16.901], [9.573, 8.306, 9.753], [4.447, 6.603, 10.702], [7.371, 5.09, 9.412], [5.132, 10.328, 6.351], [10.377, 4.148, 15.578], [1.743, 5.409, 6.151], [5.978, 4.854, 8.593], [0.266, 4.417, 11.369], [0.517, 6.892, 7.958], [3.454, 2.144, 9.906], [3.422, 6.884, 11.93], [0.481, 6.482, 6.384], [0.49, 7.967, 5.599], [2.345, 2.781, 5.666], [3.814, 0.568, 5.806], [6.41, 7.854, 13.314], [1.668, 8.575, 9.641], [9.542, 2.217, 11.54], [2.765, 4.144, 6.521], [6.256, 7.944, 7.026], [7.835, 3.897, 10.373], [3.896, 6.422, 13.381], [8.501, 5.274, 8.263], [4.433, 1.591, 12.193], [6.557, 0.323, 5.689], [7.849, 10.387, 6.619], [6.751, 8.914, 12.169], [0.464, 9.134, 11.883], [1.267, 0.123, 5.494], [0.876, 2.483, 9.655], [5.297, 0.058, 7.977], [2.272, 2.344, 8.837], [1.971, 1.234, 7.707], [5.749, 4.013, 7.203], [7.004, 6.656, 6.408], [9.661, 8.297, 11.373], [10.304, 2.054, 24.044], [4.949, 3.696, 20.26], [2.213, 0.224, 20.788], [0.739, 5.568, 20.361], [2.049, 9.08, 18.749], [3.906, 3.802, 24.471], [2.463, 7.301, 22.949], [5.054, 5.551, 24.037], [3.411, 0.166, 18.959], [6.936, 2.412, 12.312], [2.944, 7.606, 16.881], [10.302, 5.553, 24.052], [6.304, 5.552, 22.452], [6.346, 0.3, 24.418], [0.997, 2.14, 20.33], [7.483, 3.79, 20.856], [9.154, 7.304, 24.479], [7.673, 6.865, 17.092], [9.157, 0.31, 24.479], [2.189, 7.407, 20.748], [9.155, 3.802, 24.474], [5.052, 9.048, 24.042], [0.749, 8.971, 20.37], [1.053, 9.046, 22.467], [7.435, 0.242, 20.848], [3.383, 3.959, 18.821], [2.224, 3.866, 20.771], [1.097, 3.804, 24.417], [8.112, 3.958, 17.065], [4.86, 7.252, 20.585], [7.699, 1.964, 18.973], [3.581, 9.05, 22.655], [7.386, 7.29, 20.711], [8.841, 5.983, 14.789], [6.333, 5.058, 17.129], [8.833, 2.054, 22.655], [1.097, 0.303, 24.417], [7.719, 7.303, 22.945], [4.638, 8.991, 18.836], [3.905, 7.301, 24.47], [10.304, 9.052, 24.054], [5.928, 5.534, 20.432], [8.832, 9.055, 22.668], [3.578, 5.551, 22.654], [8.679, 0.18, 18.978], [1.06, 2.052, 22.462], [10.195, 3.756, 20.633], [10.25, 0.344, 20.188], [1.052, 5.556, 22.465], [3.584, 2.05, 22.66], [6.346, 3.808, 24.417], [6.279, 2.1, 20.414], [3.906, 0.299, 24.473], [6.062, 9.046, 20.314], [10.512, 2.627, 18.446], [5.099, 3.332, 17.601], [2.569, 2.074, 19.04], [7.72, 0.304, 22.951], [6.347, 4.22, 15.239], [8.831, 5.554, 22.664], [6.345, 7.298, 24.413], [8.576, 7.195, 18.93], [7.717, 3.804, 22.945], [3.451, 7.323, 19.024], [5.052, 2.051, 24.05], [5.455, 6.578, 15.917], [6.306, 2.058, 22.467], [3.442, 0.68, 17.032], [1.096, 7.303, 24.427], [6.306, 9.047, 22.46], [2.468, 3.801, 22.944], [2.469, 0.3, 22.946], [8.249, 3.778, 14.91], [8.255, 8.96, 15.121], [8.357, 8.967, 11.972], [5.01, 0.57, 20.116], [7.287, 7.291, 15.065], [4.615, 2.068, 15.942], [4.724, 5.708, 18.53], [0.927, 2.506, 16.552], [10.104, 7.328, 20.628], [0.518, 6.738, 16.161], [7.472, 9.078, 18.862], [7.281, 5.367, 18.997], [10.055, 8.654, 18.469], [8.029, 0.366, 15.596], [2.176, 5.626, 18.912], [3.483, 6.053, 15.41], [1.039, 8.68, 16.765], [9.266, 0.437, 17.111], [9.854, 5.581, 18.818], [8.789, 3.818, 19.049], [6.266, 0.849, 16.218], [8.773, 1.891, 14.645]]}, "run_times": ["melt and quench of 2 cells with the learned potential PET-MAD, 64 runs (166 atoms): 2,964 to 5,564 s each on 4 vCPUs (AMD EPYC).", "r²SCAN relaxation, 128 runs (166 atoms): 110 to 725 s each on 16 vCPUs (AMD EPYC, Intel Xeon).", "HSE06 single point, 4 runs (166 atoms): 494 to 808 s each on 16 vCPUs (AMD EPYC, Intel Xeon)."]}